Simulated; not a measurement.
{"formula": "CeZn2Al2", "space_group": "I4/mmm", "property": "plasma frequency and Fermi velocity", "method": {"name": "r²SCAN", "program": "The DFT code and BoltzTraP2 26.3.1", "known_error": "In our tests on 28 metals, its plasma frequencies missed the measured ones by 13% in the median and were mostly too high, most of all in the magnets Fe and FeSn, at 1.7 and 2.6 times the measured."}, "notes": ["BoltzTraP2 interpolated the bands from 4578 irreducible k-points. The sums over the Fermi surface are at 300 K, without spin–orbit coupling, averaged over magnetic domains. The plasma frequency is Drude's, unscreened. All electrons are taken to have one mean free path λ, which isn't calculated. Correlations that make electrons heavier are left out.", "These are the figures of the magnetic order that is given, and can change much with that order.", "Where Ce's 4f states lie at the Fermi level, their correlation can make the real velocity and plasma frequency far lower.", "The remaining notes are on the crystal's structure and ground state.", "r²SCAN leaves the 4f electron of trivalent Ce at the Fermi level, which can make an insulator a metal. A partly filled 4f shell has several states in r²SCAN, and a calculation can end in one that is up to 0.1 eV per atom above the lowest.", "r²SCAN can give a metal moments that are too large, or that the real one lacks, and can choose the wrong order."], "caution": "The crystal's structure or ground state is in some doubt; see the notes after the results.", "structure": {"cell": {"a": 4.19, "c": 10.942}, "sites": [["Ce", "2a", 0, 0, 0], ["Zn", "4e", 0, 0, 0.3882], ["Al", "4d", 0, 0.5, 0.25]], "relaxed_in": "r²SCAN", "starting_structure": "a calculated one from the Materials Project"}, "values": {"plasma_frequency_eV": 3.47, "rms_fermi_velocity_1e5_m_per_s": 5.09, "resistivity_times_mean_free_path_1e-16_ohm_m2": 22.0, "lowest_plasma_frequency_eV": 3.14, "highest_plasma_frequency_eV": 3.62, "resistivity_times_mean_free_path_along_best_axis_1e-16_ohm_m2": 20.5, "resistivity_times_mean_free_path_along_worst_axis_1e-16_ohm_m2": 25.8}, "ground_state": {"method": "r²SCAN", "program": "dft", "energy_above_hull_meV_per_atom": 0, "magnetic_order": "antiferromagnetic", "kind_of_order_is_decided_in_this_method": false}, "notes_on_the_results": {"notes": ["The plasma frequency is 3.62 eV in the ab plane and 3.14 along c, with a root mean square of 3.47. On their own k-mesh, these sums have 0.34 states per eV and atom at the Fermi level.", "The resistivity times λ is 20.5 × 10⁻¹⁶ Ω m² in the ab plane and 25.8 along c, with a harmonic mean of 22.0.", "The remaining notes are on the crystal's structure and ground state.", "The magnetic order is undecided, since the lowest states are too close to rank with confidence."]}, "run_times": {"this_property": ["r²SCAN single point with band energies, 18 runs (20 atoms, 288 k-points, spin-polarised): from 78 s (bands at 118 k-points) to 5.6 min (bands at 672 k-points) on 16 vCPUs, summing to 53 min.", "BoltzTraP2, band interpolation and Boltzmann transport, 5 runs (20 atoms): from 6 s (18 bands, 50 irreducible k-points) to 23 s (20 bands, 1,760 irreducible k-points) on 4 vCPUs, summing to 53 s.", "BoltzTraP2, band interpolation and Boltzmann transport (20 atoms, 20 bands, 4,578 irreducible k-points): 77 s on 32 vCPUs (AMD EPYC).", "Together these used 15 vCPU-hours."]}}